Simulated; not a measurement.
{"formula": "Al2Ti7O15", "space_group": "C2/m", "property": "relaxed structure and formation energy", "method": {"name": "r²SCAN", "program": "dft", "known_error": "On oxides and halides in our tests, it missed measured formation enthalpies by 0.07 eV per atom and volumes by 1% on average."}, "notes": ["A learned potential took the relaxation's first steps, and DFT finished it. No distortion of lower symmetry was looked for, except any that an order of spins or orbitals brings, so the crystal may be unstable against one.", "The hull is built from a list of measured and predicted phases of these elements, in the same method. Most of those were relaxed by a learned potential and then loosely by DFT, which in a few left the potential's cell as it was.", "In our tests the cohesive energies of 22 transition metals missed by 0.4 eV per atom on average, and a compound carries its elements' errors in proportion.", "The states at the Fermi level are averaged over about 0.1 eV.", "A label such as Ti1 counts that element's sites, in the structure's order.", "The formation energy is relative to fcc Al, ω-Ti (lower in r²SCAN than its usual form) and O₂ molecules.", "Our list of phases has no other structure of this formula, so none was compared.", "Without a U, r²SCAN can turn an insulating oxide or halide with moments into a metal.", "r²SCAN can give a metal moments that are too large, or that the real one lacks, and can choose the wrong order."], "caution": "Some of these results are doubtful; see the notes after them.", "structure": {"cell": {"a": 18.059, "b": 2.968, "c": 9.442, "beta": 98.53}, "sites": [["Al", "4i", 0.1582, 0, 0.7232], ["Ti", "2a", 0, 0, 0], ["Ti", "4i", 0.1886, 0, 0.3845], ["Ti", "4i", 0.3224, 0, 0.9532], ["Ti", "4i", 0.4907, 0, 0.649], ["O", "2c", 0, 0, 0.5], ["O", "4i", 0.0082, 0, 0.2127], ["O", "4i", 0.1877, 0, 0.1859], ["O", "4i", 0.2001, 0, 0.9078], ["O", "4i", 0.2265, 0, 0.6026], ["O", "4i", 0.3817, 0, 0.6062], ["O", "4i", 0.3925, 0, 0.3048], ["O", "4i", 0.4254, 0, 0.9919]], "relaxed_in": "r²SCAN", "before_relaxation": {"source": "a measured one from the Crystallography Open Database", "space_group": "C2/m", "cell": {"a": 17.674, "b": 2.974, "c": 9.358, "beta": 98.66}, "sites": [["Al", "4i", 0.1587, 0, 0.7255], ["Ti", "2a", 0, 0, 0], ["Ti", "4i", 0.1893, 0, 0.3831], ["Ti", "4i", 0.3201, 0, 0.9484], ["Ti", "4i", 0.4898, 0, 0.6492], ["O", "2c", 0, 0, 0.5], ["O", "4i", 0.0095, 0, 0.2142], ["O", "4i", 0.1872, 0, 0.1847], ["O", "4i", 0.2002, 0, 0.9124], ["O", "4i", 0.2264, 0, 0.6022], ["O", "4i", 0.3783, 0, 0.6068], ["O", "4i", 0.393, 0, 0.3032], ["O", "4i", 0.4254, 0, 0.9917]]}}, "values": {"formation_energy_eV_per_atom": -3.257, "energy_above_hull_meV_per_atom": 5, "cohesive_energy_eV_per_atom": 6.7, "band_gap_eV": 0.0, "states_at_fermi_level_per_eV_per_atom": 0.28, "unenhanced_sommerfeld_coefficient_mJ_per_K2_per_mol_of_atoms": 0.67, "density_g_per_cm3": 4.17, "volume_Å3_per_atom": 10.43, "magnetic_order": "ferromagnetic", "kind_of_order_is_decided_in_this_method": false, "net_moment_μB_per_formula_unit": 3.23, "dimensions_of_bonding": 3, "is_polar": false, "nearest_neighbours_Å": {"Al–O": 1.74, "Ti–O": 1.84}, "neighbours": {"Al": "4 O (2 at 1.74, 1 at 1.79 and 1 at 1.80 Å) [AlO₄ tetrahedron, angles 106 to 117°]", "Ti1, Ti2, Ti3 and Ti4": "6 O at 1.84 to 2.19 Å [TiO₆ octahedron, uneven bonds, angles 79 to 99°]", "O1": "4 Ti at 2.07 Å", "O2 and O6": "3 Ti at 1.95 to 1.99 Å", "O3 and O8": "3 Ti at 1.84 to 2.00 Å", "O4 and O5": "1 Al at 1.79 to 1.80 Å and 3 Ti at 2.06 to 2.19 Å", "O7": "2 Al at 1.74 Å (117° apart) and 1 Ti at 2.09 Å"}, "shortest_distances_of_other_pairs_Å": {"Ti–Ti": 2.88, "Al–Al": 2.97, "Al–Ti": 3.32}, "lowest_mixture_of_other_formulas": [{"formula": "Ti4O7", "space_group": "P-1", "share_of_atoms": 0.688, "formation_energy_eV_per_atom": -3.264, "structure_is_from": "the Materials Project"}, {"formula": "Al2O3", "space_group": "R-3c", "share_of_atoms": 0.208, "formation_energy_eV_per_atom": -3.308, "structure_is_from": "the Materials Project"}, {"formula": "Ti2O3", "space_group": "R-3c", "share_of_atoms": 0.104, "formation_energy_eV_per_atom": -3.164, "structure_is_from": "the Materials Project"}], "energy_above_that_mixture_meV_per_atom": 5}, "measured": ["Measured at an unlisted temperature: a = 17.674 Å, b = 2.974 Å, c = 9.358 Å and β = 98.66° (Remy et al., Journal of Solid State Chemistry 76, 167, 1988; COD 1530641). The relaxed volume is 2.9% larger. In the measured cell, the relaxed fractional coordinates put every atom within 0.07 Å of its measured place.", "Measured: volume 10.13 Å³/atom (diffraction)."], "notes_on_the_results": {"notes": ["In r²SCAN+U the crystal comes out ferrimagnetic instead.", "The relaxed crystal is itself among the listed phases, one from the Materials Project, and the Materials Project or the COD lists a sample in its space group.", "The magnetic order is undecided, since the lowest states are too close to rank with confidence."]}, "run_times": {"relaxation_and_ground_state": ["The learned potential PET-MAD, first guess at the structure, which DFT may not use (24 atoms): 17 s on 4 vCPUs (AMD EPYC).", "r²SCAN single point (24 atoms, 40 k-points, spin-polarised): 41 s on 4 vCPUs (AMD EPYC).", "r²SCAN single point, 46 runs: from 8 s (24 atoms, 144 k-points, light settings) to 5.9 min (48 atoms, 72 k-points, spin-polarised, light settings) on 16 vCPUs, summing to 53 min.", "r²SCAN relaxation, 2 runs (24 atoms, spin-polarised, 7 steps): 3.2 min (150 k-points) and 8.3 min (400 k-points) on 16 vCPUs (AMD EPYC).", "r²SCAN single point with band energies (24 atoms, 400 k-points, bands at 261 k-points, spin-polarised): 2.4 min on 16 vCPUs (AMD EPYC).", "Together these used 18 vCPU-hours."]}}